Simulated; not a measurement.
{"formula": "AgIn4F12", "space_group": "I4/mmm", "property": "relaxed structure and formation energy", "method": {"name": "r²SCAN", "program": "dft", "known_error": "On oxides and halides in our tests, it missed measured formation enthalpies by 0.07 eV per atom and volumes by 1% on average. Its competing phases and elements may have used any of our builds. Put on one zero, their energies agreed within 0.13 meV per atom in nine of ten, but about one magnetic run in fifty ended in another state."}, "notes": ["A learned potential took the relaxation's first steps, and DFT finished it. No distortion of lower symmetry was looked for, except any that an order of spins or orbitals brings, so the crystal may be unstable against one.", "The hull is built from a list of measured and predicted phases of these elements, in the same method. Most of those were relaxed by a learned potential and then loosely by DFT, which in a few left the potential's cell as it was.", "In our tests the cohesive energies of 22 transition metals missed by 0.4 eV per atom on average, and a compound carries its elements' errors in proportion.", "The states at the Fermi level are averaged over about 0.1 eV.", "A label such as F1 counts that element's sites, in the structure's order.", "The formation energy is relative to fcc Ag, tetragonal In and F₂ molecules.", "Our list of phases has no other structure of this formula, so none was compared."], "caution": "Some of these results are doubtful; see the notes after them.", "structure": {"cell": {"a": 8.303, "c": 8.115}, "sites": [["Ag", "2a", 0, 0, 0], ["In", "8f", 0.25, 0.25, 0.25], ["F", "8h", 0.2943, 0.2943, 0], ["F", "16n", 0, 0.2477, 0.1976]], "relaxed_in": "r²SCAN", "before_relaxation": {"source": "a calculated one from the Alexandria database", "space_group": "I4/mmm", "cell": {"a": 8.437, "c": 8.244}, "sites": [["Ag", "2a", 0, 0, 0], ["In", "8f", 0.25, 0.25, 0.25], ["F", "8h", 0.2936, 0.2936, 0], ["F", "16n", 0, 0.2471, 0.198]]}}, "values": {"formation_energy_eV_per_atom": -2.524, "energy_above_hull_meV_per_atom": 115, "cohesive_energy_eV_per_atom": 3.88, "band_gap_eV": 0.0, "states_at_fermi_level_per_eV_per_atom": 0.08, "unenhanced_sommerfeld_coefficient_mJ_per_K2_per_mol_of_atoms": 0.18, "density_g_per_cm3": 4.72, "volume_Å3_per_atom": 16.45, "magnetic_order": "none", "dimensions_of_bonding": 3, "is_polar": false, "nearest_neighbours_Å": {"In–F": 2.09, "Ag–F": 2.61}, "neighbours": {"Ag": "8 F at 2.61 Å [AgF₈ cube]", "In": "6 F (2 at 2.09 and 4 at 2.12 Å) [InF₆ octahedron, angles 87 to 93°]", "F1": "2 In at 2.09 Å (151° apart)", "F2": "2 In at 2.12 Å (157° apart) and 1 Ag at 2.61 Å"}, "shortest_distances_of_other_pairs_Å": {"Ag–In": 3.57}, "lowest_mixture_of_other_formulas": [{"formula": "InF3", "space_group": "R-3c", "share_of_atoms": 0.941, "formation_energy_eV_per_atom": -2.804, "structure_is_from": "the Materials Project"}, {"formula": "Ag", "share_of_atoms": 0.059}], "energy_above_that_mixture_meV_per_atom": 115}, "notes_on_the_results": {"notes": ["Through its 8 F, Ag shares edges with 8 In. Through its 6 F, In shares edges with 2 Ag, and corners with 6 In (In–F–In 151 to 157°).", "No lower state came from starting with parallel spins.", "Its Fermi level lies about 1.5 eV above a gap of about 2.1 eV, with 1 electron between them for every 17 atoms.", "In our runs, under 1% of the halogen-rich crystals that began from a measured structure were metals without moments. So the real crystal may distort, split its valences or take moments, and have a gap, though HSE06 seldom opened one in such a metal's own structure."]}, "run_times": {"relaxation_and_ground_state": ["The learned potential PET-MAD, first guess at the structure, which DFT may not use (17 atoms): 11 s on 4 vCPUs (AMD EPYC).", "r²SCAN single point, 4 runs (17 atoms): from 11 s (5×5×5 k-mesh, light settings) to 16 s (5×5×5 k-mesh, spin-polarised, light settings) on 4 vCPUs (AMD EPYC), summing to 55 s.", "r²SCAN relaxation, 2 runs (17 atoms): 9 s (7×7×7 k-mesh, 2 steps) and 12 s (192 k-points, 7 steps) on 16 vCPUs (AMD EPYC).", "r²SCAN single point with band energies (17 atoms, 192 k-points, bands at 95 k-points): 11 s on 16 vCPUs (AMD EPYC).", "Together these used 13 vCPU-minutes."]}}